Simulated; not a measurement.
{"formula": "CrTiIrO6", "space_group": "P4_2nm", "property": "refractive index and optical absorption", "method": {"name": "r²SCAN+U by independent particles, moved to HSE06's gap, without excitons, local fields, phonons or spin–orbit coupling", "program": "dft", "known_error": "We have no test on magnets, and in our tests on 54 other crystals with direct gaps over 1.2 eV, it missed the refractive index measured below the gap by 3% on average."}, "notes": ["Spin–orbit coupling, which is left out, may change the gap and this spectrum.", "The onsets share the error of HSE06's gap. In our tests on 44 magnetic insulators of 3d metals, HSE06 missed the measured gap, mostly an edge of absorption, by 0.7 eV on average, and was usually too wide.", "Coordinates of k are in the reciprocal axes of the conventional cell.", "The remaining notes are on the crystal's structure and ground state.", "The ground state's two gaps alone don't show whether spin–orbit coupling has inverted the bands.", "The magnetic orders were compared without spin–orbit coupling, which is strong on Ir, and can change which is lowest.", "r²SCAN+U can choose the wrong magnetic order, or give one to a crystal that really has none."], "caution": "Some of these results are doubtful; see the notes after them.", "structure": {"cell": {"a": 4.54, "c": 9.039}, "sites": [["Cr", "2a", 0, 0, 0], ["Ti", "2a", 0, 0, 0.3332], ["Ir", "2a", 0, 0, 0.6645], ["O", "4c", 0.1975, 0.1975, 0.4954], ["O", "4c", 0.1937, 0.1937, 0.8331], ["O", "4c", 0.1981, 0.1981, 0.1653]], "relaxed_in": "r²SCAN+U (U = 1 eV on Cr and 1.4 eV on Ti)", "starting_structure": "a calculated one from the Alexandria database"}, "values": {"refractive_index_at_long_wavelengths": 3.49, "electronic_permittivity": 12.2, "refractive_index_at_589_nm": 2.52, "refractive_index_at_589_nm_by_polarisation": {"across c": 2.42, "along c": 2.72}, "birefringence_at_long_wavelengths": 0.014, "birefringence_at_589_nm": 0.299, "abbe_number": null, "onset_of_direct_absorption_at_1_per_μm_eV": 0.97, "onset_above_band_gap_eV": 0.11, "onset_of_direct_absorption_at_10_per_μm_eV": 1.03, "direct_absorption_at_589_nm_per_μm": 43, "efficiency_of_an_ideal_solar_cell_0.5_μm_thick_by_direct_absorption_percent": 26.0}, "ground_state": {"method": "r²SCAN+U", "program": "dft", "energy_above_hull_meV_per_atom": 40, "magnetic_order": "ferrimagnetic"}, "notes_on_the_results": {"notes": ["Every transition is moved up by 0.81 eV, which makes the least direct gap 0.97 eV, as in HSE06. The band gap in HSE06 is 0.85 eV, and without phonons nothing is absorbed between the two.", "The transition across r²SCAN+U's least direct gap, at a point near k = (0.28, 0.28, 0), is weak: its Kane energy 2|p|²/m is 0.09 eV, as a mean over polarisations (0.00 across c and 0.27 along c). The first transition at that point whose mean Kane energy is 1 eV or more lies 2.55 eV higher. But absorption is strong just above that gap, so the transition across the least direct gap doesn't describe the edge.", "The polarisations' onsets lie close together: their spread, from where one reaches 1 per μm to where all do, is 0.02 eV.", "Up to 8 eV, the mean ε₂, smoothed by 0.1 eV, has peaks of 11 at 1.2 eV, 11 at 1.9 eV and 5.7 at 3.9 eV.", "Light of 589 nm lies above the direct gap, so the index there is the real part of a complex one, which we haven't tested and which can change fast with the wavelength. The mean index doesn't rise from 656 nm to 486, where it is 3.35 and 1.96, so it has no Abbe number.", "Sunlight (AM1.5G) offers 52.3 mA/cm² above the band gap of 0.85 eV, of which a film 500 nm thick on a mirror, with no reflection at its front, absorbs 50.0 by direct transitions. With only the radiative loss of a perfect absorber with that gap, a film's efficiency would be 26.0%. That is as uncertain as the absorption near the edge.", "The shift exceeds the gap that it corrects, so the strength of the absorption near the edge is uncertain. Where that absorption is strong, the index is uncertain too, even at long wavelengths. In a magnet one shift for all transitions is crude, and those within an ion's own shell, which colour many such crystals, are missing. If p, d or f levels of Ir form a band edge, spin–orbit coupling mixes them, which can brighten a weak or forbidden transition, though not one that parity forbids.", "HSE06 can hold up moments and open a false gap in a compound of a 4d or 5d metal that is really a metal, as many ruthenates and molybdates are.", "The remaining notes are on the crystal's structure and ground state.", "The crystal has moments on Ir, which has no U, and in our tests on such compounds so narrow a gap in r²SCAN+U was typically a seventh of HSE06's."]}, "run_times": {"this_property": ["HSE06 single point with band energies, 4 runs (18 atoms, 75 k-points, spin-polarised): from 80 s (bands at 10 k-points) to 2.8 min (bands at 12 k-points) on 16 vCPUs (Intel Xeon), summing to 8.1 min.", "PBEsol+U single point, 6 runs (18 atoms, 18 k-points, spin-polarised): 11 to 17 s each on 4 vCPUs (Intel Xeon), summing to 84 s.", "PBEsol+U search for the lowest filling of the orbitals (18 atoms, 18 k-points, spin-polarised, light settings): 26 s on 4 vCPUs (Intel Xeon).", "r²SCAN+U single point with independent-particle optics (18 atoms, 512 k-points, 156 bands, k·p interpolation between the k-points, spin-polarised): 2.1 min on 16 vCPUs (Intel Xeon).", "r²SCAN+U single point with independent-particle optics (18 atoms, 512 k-points, 1 k-point for the optics, 51 empty bands, spin-polarised): 92 s on 16 vCPUs (Intel Xeon).", "Together these used 3.2 vCPU-hours."]}}